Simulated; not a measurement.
{"fragment": "CH3CH(CH3)NC(CH3)N", "formula": "C5H10N2", "face": "θ-CuAl₂(101)", "about": "Part of a network of reactions for the thermal atomic layer deposition of CuAl2 on itself. The slab was cut from the crystal at rev-vdW-DF2's lattice (a = 6.044, c = 4.870 Å), and is 6.3 Å thick, with its lowest 42% of atoms held and Al and Cu outermost. In rev-vdW-DF2 its surface energy is 20% above that of the lowest face that was tried, (001), at chemical potentials midway between those of the film's equilibria with its two neighbouring solids. In rev-vdW-DF2's tests of this slab with Cl, CO and an adatom, a finer k-mesh than the energies' moved an energy of adsorption by up to 0.03 eV (2.5%), a wider cell (where the site was the same) by 0.01 eV (1.1%), and more held layers by 0.11 eV (10.4%), where the percentages are of those energies' mean size. By rev-vdW-DF2's static energies this ending would take up more Al even at the film's Al-poor limit, so a lone fragment here binds to a face that would probably be partly covered. The film is taken to be this form of the crystal, though it may grow in another, or be amorphous.", "method": "Plane-wave PAW DFT. rev-vdW-DF2 made the structures and vibrations, from starts that learned potentials proposed, and r²SCAN+rVV10, optB88-vdW and RPBE are single points on those structures. optB88-vdW is close kin to rev-vdW-DF2, so their agreement shows little, and RPBE has no dispersion, so it binds large fragments too weakly. A star marks what is adsorbed. Each fragment is alone in its cell on a clean face, where a film that grows is crowded and rough. Energies are electronic, with no zero-point energy unless they say so. The slab is Al48Cu24, with its lowest 30 atoms held, in a cell of 1.41 nm² by 25 Å, with a dipole correction. Its k-mesh is 2×2 shifted for structures and 3×3 shifted for energies, which are extrapolated from a Gaussian smearing of 0.2 eV. Each energy had a search for lower electronic states. rev-vdW-DF2's also tested for a magnet, and the other methods have spin only where it found one. Free molecules and solids were relaxed in rev-vdW-DF2 too, in cells and meshes of their own, and each method has one cutoff for them and the slab. Atoms count as bonded within 1.22 times the sum of their covalent radii plus 0.1 Å, and hollows of different stacking aren't told apart. Wavenumbers are with the slab held still, so by the reduced mass the stretch of a bond to one of its atoms is too low, by up to about half where that atom is much the lighter.", "search": "The learned potential PET-MAD relaxed 112 starts, which were made by docking it at random sites. It then tried 96 changes to the lowest. Another learned potential relaxed 144 more starts. DFT relaxed 5 of the proposed structures.", "known_errors": ["Against 9 binding energies of H, O and small molecules on Ru, Rh and Ir, derived from measurements, the mean absolute error was 0.33 eV (29% of the mean size) in rev-vdW-DF2, 0.49 (43%) in r²SCAN+rVV10, 0.33 (29%) in optB88-vdW and 0.29 (25%) in RPBE. In rev-vdW-DF2, all of them were too strong. RPBE's error is mostly that of NH₃ and two alkanes, which it binds too weakly or not at all. In rev-vdW-DF2, 7 differences between them of over 0.2 eV (0.61 on average) were 25% off, and 100% had the right sign. So rev-vdW-DF2 missed our pass mark (0.2 eV and 25%, with differences under 50% off and 85% right in sign). Trends between faces are barely tested. No measured case had a halogen, a precursor or a large ligand, or was on Mo or a compound.", "A random 75 early fragments were searched again, about three times as hard and from another seed. In rev-vdW-DF2 that found a state over 0.1 eV lower (3% of a mean formation energy) in 6 of them, by at most 0.8 eV. The larger ones among them had had about 50 to 65 starts on PET-MAD, where later ones have 112."], "first_starts_that_became_something_else_on_PET-MAD": {"cyclo[C(CH3)N(CH(CH3)2)N]*": 1}, "formation_energy_eV": {"reaction": "5 CH4(g) + 2 NH3(g) → CH3CH(CH3)NC(CH3)N* + 8 H2(g)", "rev-vdW-DF2": 3.16, "r²SCAN+rVV10": 3.61, "optB88-vdW": 2.94, "RPBE": 5.24, "range": "2.30 eV, 62% of their mean size (0.67 eV without RPBE)", "signs": "agree"}, "in_rev-vdW-DF2": {"bonded": "C to 1 Al; N to 2 Al and 1 Cu; N to 1 Al", "bonds_to_the_slab_Å": {"C5–Al(s)": [2.38], "N6–Al(s)": [1.89, 2.01], "N6–Cu(s)": [2.1], "N7–Al(s)": [1.95]}, "own_bonds_Å": {"C1–C5": 1.5, "C5–N6": 1.36, "C5–N7": 1.33, "N7–C8": 1.46, "C8–C10": 1.53, "C8–C14": 1.53}, "bader_charge_e": -1.6, "bader_charges_e": {"C1": 0.01, "C5": 0.98, "N6": -1.72, "N7": -1.36, "C8": 0.38, "C10": 0.02, "C14": 0.02}, "work_function_eV": {"clean": 4.6, "with_it": 3.85}, "d_band_centre_of_the_bonded_atoms_when_clean_eV": -3.3, "largest_move_of_a_slab_atom_Å": 0.24, "poses_and_their_eV_above_it_on_the_structures_mesh": [["C to 1 Al; N to 2 Al and 1 Cu; N to 1 Al", 0.0], ["C to 1 Al; N to 2 Al and 1 Cu; N to 1 Al", 0.04], ["N to 3 Al; N to 1 Al", 0.07]], "structure_Å": "C1 0.00 0.00 3.00; H2 0.94 0.54 2.82; H3 0.06 -0.50 3.97; H4 -0.80 0.76 3.02; C5 -0.24 -0.94 1.86; N6 -0.42 -0.49 0.60; N7 -0.30 -2.27 1.94; C8 -0.15 -3.07 3.14; H9 -0.58 -2.51 3.99; C10 -0.93 -4.37 2.98; H11 -0.84 -5.00 3.88; H12 -2.00 -4.17 2.79; H13 -0.53 -4.95 2.13; C14 1.34 -3.34 3.42; H15 1.90 -2.40 3.53; H16 1.78 -3.90 2.59; H17 1.46 -3.93 4.35; Al(s) -0.48 -2.40 0.00; Al(s) -0.02 0.97 -0.53; Cu(s) -2.30 -0.59 -0.33"}, "run_times": ["a search for a fragment's poses with the learned potential PET-MAD (89 atoms): 616 s on 16 vCPUs (Intel Xeon).", "relaxations with a learned potential, and not DFT (89 atoms): 29 s on one shared H100.", "rev-vdW-DF2 relaxation of a slab, 6 runs (72 to 89 atoms): 53 to 654 s each on 16 vCPUs (AMD EPYC, Intel Xeon).", "rev-vdW-DF2 single point on a slab, with a search for lower electronic states, 4 runs (72 to 89 atoms): 18 to 383 s each on 16 vCPUs (AMD EPYC, Intel Xeon).", "r²SCAN+rVV10 single point on a slab, with a search for lower electronic states, 2 runs (72 to 89 atoms): 322 to 436 s each on 16 vCPUs (Intel Xeon).", "optB88-vdW single point on a slab, with a search for lower electronic states, 2 runs (72 to 89 atoms): 32 to 45 s each on 16 vCPUs (AMD EPYC, Intel Xeon).", "RPBE single point on a slab, with a search for lower electronic states, 2 runs (72 to 89 atoms): 27 to 38 s each on 16 vCPUs (AMD EPYC).", "rev-vdW-DF2 force constants of an adsorbate by finite differences in the DFT code, 3 runs (89 atoms): 1,016 to 1,806 s each on 16 vCPUs (Intel Xeon)."]}